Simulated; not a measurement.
{"formula": "Cs2NaAgF6", "space_group": "Fm-3m", "property": "refractive index and optical absorption", "method": {"name": "r²SCAN by independent particles, moved to HSE06's gap, without excitons, local fields, phonons or spin–orbit coupling", "program": "dft", "known_error": "We have no test on magnets, and in our tests on 54 other crystals with direct gaps over 1.2 eV, it missed the refractive index measured below the gap by 3% on average."}, "notes": ["The onsets share the error of HSE06's gap. We have no test on such magnets, and in our tests on 44 magnetic insulators of 3d metals HSE06 missed the measured gap by 0.7 eV on average.", "The remaining notes are on the crystal's structure and ground state.", "r²SCAN can choose the wrong magnetic order, or give one to a crystal that really has none."], "caution": "Some of these results are doubtful; see the notes after them.", "structure": {"cell": {"a": 8.846}, "sites": [["Cs", "8c", 0.25, 0.25, 0.25], ["Na", "4a", 0, 0, 0], ["Ag", "4b", 0.5, 0.5, 0.5], ["F", "24e", 0.2635, 0, 0]], "relaxed_in": "r²SCAN", "starting_structure": "a calculated one from the Open Quantum Materials Database"}, "values": {"refractive_index_at_long_wavelengths": 1.67, "electronic_permittivity": 2.78, "refractive_index_at_589_nm": 1.72, "abbe_number": 13, "onset_of_direct_absorption_at_1_per_μm_eV": 2.91, "onset_above_band_gap_eV": 0.09, "onset_of_direct_absorption_at_10_per_μm_eV": 3.08, "direct_absorption_at_589_nm_per_μm": 0, "efficiency_of_an_ideal_solar_cell_0.5_μm_thick_by_direct_absorption_percent": 3.8}, "ground_state": {"method": "r²SCAN", "program": "dft", "energy_above_hull_meV_per_atom": 0, "magnetic_order": "antiferromagnetic"}, "notes_on_the_results": {"notes": ["Every transition is moved up by 1.52 eV, which makes the least direct gap 2.87 eV, as in HSE06. The band gap in HSE06 is 2.82 eV, and without phonons nothing is absorbed between the two.", "The transition across r²SCAN's least direct gap is weak: its Kane energy 2|p|²/m is 0.04 eV, as a mean over polarisations. The first transition at that point whose mean Kane energy is 1 eV or more lies 2.38 eV higher.", "Some polarisation reaches 1 per μm at 2.87 eV, and at 2.96 eV all of them do, a spread of 0.09 eV.", "Up to 10 eV, the mean ε₂, smoothed by 0.1 eV, has peaks of 0.69 at 3.1 eV, 2.3 at 4.4 eV and 8.2 at 5.4 eV.", "Sunlight (AM1.5G) offers 2.9 mA/cm² above the band gap of 2.82 eV, of which a film 500 nm thick on a mirror, with no reflection at its front, absorbs 1.6 by direct transitions. With only the radiative loss of a perfect absorber with that gap, a film's efficiency would be 3.8%. That is as uncertain as the absorption near the edge.", "The shift exceeds the gap that it corrects, so the strength of the absorption near the edge is uncertain. Where that absorption is strong, the index is uncertain too, even at long wavelengths. In a magnet one shift for all transitions is crude, and those within an ion's own shell, which colour many such crystals, are missing. Its magnetic order, with its orbitals, has less symmetry than the given structure, and so adds to any difference between polarisations. Domains, or warmth, would average that part out.", "The order of its spins splits polarisations that the given structure makes alike, so the spread of the onsets is unsure, and the birefringence may owe something to that order.", "The remaining notes are on the crystal's structure and ground state.", "Without a U, the gap in r²SCAN of a compound with moments on an open d shell can be several times too narrow."]}, "run_times": {"this_property": ["HSE06 single point (20 atoms, 32 k-points, spin-polarised): 30 s on 16 vCPUs (Intel Xeon).", "r²SCAN single point with independent-particle optics (20 atoms, 108 k-points, 158 bands, k·p interpolation between the k-points, spin-polarised): 50 s on 16 vCPUs (Intel Xeon).", "r²SCAN single point with independent-particle optics (20 atoms, 108 k-points, 1 k-point for the optics, 28 empty bands, spin-polarised): 23 s on 16 vCPUs (Intel Xeon).", "Together these used 27 vCPU-minutes."]}}